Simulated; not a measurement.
{"formula": "C6H4CdNO5P", "space_group": "P2_1/c", "property": "electric field gradients and quadrupole couplings", "method": {"name": "r²SCAN+rVV10", "program": "dft", "known_error": "In our tests on 74 crystals, 83 quadrupole couplings of various elements lay typically 10% from the measured ones, and within 25% four times in five, though small ones can be far off."}, "notes": ["The gradients are for atoms at rest. Vzz is the tensor's principal value of largest size. A coupling is the size of eQVzz/h, for the isotope's tabulated quadrupole moment Q (Stone, IAEA, INDC(NDS)-0833, 2021). A site's number counts its element's sites in the structure's order.", "Our tests had no ²H, and no ¹⁴N in a molecule. Where water or a CH₃, NH₃ or NH₄ group turns, a measured coupling is an average, and can be far smaller.", "The remaining notes are on the crystal's structure and ground state.", "The gap in r²SCAN+rVV10 is typically 20 to 30% too narrow, by our tests."], "caution": "Some of these results are doubtful; see the notes after them.", "structure": {"cell": {"a": 9.277, "b": 8.74, "c": 9.828, "beta": 102.84}, "sites": [["N", "4e", 0.1895, 0.2374, 0.4534], ["H", "4e", 0.2351, 0.5482, 0.1753], ["H", "4e", 0.2737, 0.0756, 0.0715], ["H", "4e", 0.3704, -0.0086, 0.2883], ["H", "4e", 0.4682, 0.6154, 0.4626], ["Cd", "4e", 0.045, 0.7091, 0.5197], ["C", "4e", 0.2132, 0.1179, 0.3759], ["C", "4e", 0.3012, 0.17, 0.0106], ["C", "4e", 0.3533, 0.0889, 0.3511], ["C", "4e", 0.3813, 0.678, 0.1232], ["C", "4e", 0.4423, 0.1909, 0.9902], ["C", "4e", 0.4681, 0.1885, 0.4061], ["P", "4e", 0.0555, 0.5034, 0.7982], ["O", "4e", 0.0407, 0.0143, 0.1404], ["O", "4e", 0.0752, 0.5598, 0.1493], ["O", "4e", 0.0984, 0.6661, 0.8418], ["O", "4e", 0.2997, 0.7091, 0.6011], ["O", "4e", 0.3471, 0.5477, 0.1719]], "relaxed_in": "r²SCAN+rVV10", "starting_structure": "a measured one from the Crystallography Open Database"}, "values": {"sites": {"N": {"Vzz_1e21_V_per_m2": -7.75, "asymmetry": 0.25, "Vzz_axis": "at 60° to its shortest bond (to C)", "isotope": "14N", "quadrupole_coupling_size_MHz": 3.83, "highest_NQR_line_MHz": 3.12}, "H1": {"Vzz_1e21_V_per_m2": 1.55, "asymmetry": 0.22, "isotope": "2H", "quadrupole_coupling_size_MHz": 0.107, "highest_NQR_line_MHz": 0.086}, "H2": {"Vzz_1e21_V_per_m2": 2.76, "asymmetry": 0.07, "isotope": "2H", "quadrupole_coupling_size_MHz": 0.191, "highest_NQR_line_MHz": 0.146}, "H3": {"Vzz_1e21_V_per_m2": 2.78, "asymmetry": 0.04, "isotope": "2H", "quadrupole_coupling_size_MHz": 0.192, "highest_NQR_line_MHz": 0.146}, "H4": {"Vzz_1e21_V_per_m2": 2.86, "asymmetry": 0.04, "isotope": "2H", "quadrupole_coupling_size_MHz": 0.198, "highest_NQR_line_MHz": 0.15}, "Cd": {"Vzz_1e21_V_per_m2": -5.91, "asymmetry": 0.44}, "C1": {"Vzz_1e21_V_per_m2": 3.16, "asymmetry": 0.8}, "C2": {"Vzz_1e21_V_per_m2": 3.23, "asymmetry": 0.8}, "C3": {"Vzz_1e21_V_per_m2": 3.23, "asymmetry": 0.13}, "C4": {"Vzz_1e21_V_per_m2": 3.68, "asymmetry": 0.63}, "C5": {"Vzz_1e21_V_per_m2": 3.33, "asymmetry": 0.1}, "C6": {"Vzz_1e21_V_per_m2": 3.03, "asymmetry": 0.5}, "P": {"Vzz_1e21_V_per_m2": -1.45, "asymmetry": 0.96}, "O1": {"Vzz_1e21_V_per_m2": 7.63, "asymmetry": 0.48, "isotope": "17O", "quadrupole_coupling_size_MHz": 4.72, "highest_NQR_line_MHz": 1.36}, "O2": {"Vzz_1e21_V_per_m2": 8.43, "asymmetry": 0.7, "isotope": "17O", "quadrupole_coupling_size_MHz": 5.22, "highest_NQR_line_MHz": 1.45}, "O3": {"Vzz_1e21_V_per_m2": 7.73, "asymmetry": 0.1, "isotope": "17O", "quadrupole_coupling_size_MHz": 4.79, "highest_NQR_line_MHz": 1.43}, "O4": {"Vzz_1e21_V_per_m2": -14.1, "asymmetry": 0.31, "isotope": "17O", "quadrupole_coupling_size_MHz": 8.74, "highest_NQR_line_MHz": 2.57}, "O5": {"Vzz_1e21_V_per_m2": 11.7, "asymmetry": 0.22, "isotope": "17O", "quadrupole_coupling_size_MHz": 7.23, "highest_NQR_line_MHz": 2.15}}}, "ground_state": {"method": "r²SCAN+rVV10", "program": "dft", "energy_above_hull_meV_per_atom": 209, "magnetic_order": "none"}, "notes_on_the_results": {"notes": ["By Löwdin's projections, N's p orbital along the axis of Vzz holds 1.60 electrons, and the two across it 1.18 each on average. These counts move charge from anions to cations, so they compare only between sites with like neighbours, and to about 0.03 electron. In our tests such counts followed large changes of a gradient, but not always those of about 10%.", "Where the asymmetry is near 1, Vzz's sign and axis say little."]}, "run_times": {"this_property": ["r²SCAN+rVV10 single point with electric field gradients (72 atoms, 60 k-points): 36 s on 16 vCPUs (AMD EPYC).", "r²SCAN+rVV10 single point (72 atoms, 60 k-points): 56 s on 16 vCPUs (AMD EPYC).", "Together these used 25 vCPU-minutes."]}}